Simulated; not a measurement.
{"formula": "C12H11Br2CuN3", "space_group": "P2_1", "property": "orbital make-up of the electronic states", "method": {"name": "r²SCAN+rVV10, with Löwdin's projections of the states", "program": "our DFT code", "known_error": "In our tests on 61 crystals, our DFT code and VASP agreed within 0.05 eV on a centre and 1 point on a share nine times in ten, but another choice of orbitals often changes a share by 10 to 60% of itself, and typically moves a centre by 0.1 eV, or by 0.3 for an early metal's d and 0.7 for a metal's p."}, "notes": ["Our DFT code projects the states on free atoms' orbitals, made orthogonal by Löwdin's method, and our own script averages over energy, so counts and shares are approximate.", "A shell's centre is the mean energy of the middle 80% of its filled states, over all its element's atoms, and its marks are the means around their 10% and 90% points. Its count includes its share of the bonds, so a formally empty shell has one too.", "Energies are from the valence-band top, and states are counted down to −12 eV. A shell may have gaps between its marks, so its centre is a mean and needn't be a level. Weight in a distant band can pull a mark far out, and the centre too.", "The shares of the highest filled and the lowest empty state are means over any states that are degenerate with them. Those within 0.3 eV can differ, since a flatter band nearby can outweigh that state.", "The rest of the states lies in shells that aren't named, such as most elements' outer s, or in no orbital, as between the atoms. Most metals' empty p shells aren't projected on, so their neighbours' counts and shares take in part of that weight.", "These states are calculated without spin–orbit coupling, which would split Br 4p.", "The remaining notes are on the crystal's structure and ground state.", "r²SCAN binds monovalent Cu in halides too weakly against divalent Cu and the metal, by 0.3 to 0.5 eV for each Cu atom in our tests against measurement. So it makes the real CuCl, CuBr and CuI unstable, and halides with less Cu too stable.", "Without a U, the gap in r²SCAN+rVV10 of a compound with moments on an open d shell can be several times too narrow.", "r²SCAN+rVV10 can choose the wrong magnetic order, or give one to a crystal that really has none."], "caution": "Some of these results are doubtful; see the notes after them.", "structure": {"cell": {"a": 8.812, "b": 6.471, "c": 11.109, "beta": 90.22}, "sites": [["Cu", "2a", 0.1254, -0.0047, 0.4403], ["C", "2a", 0.0234, 0.6361, 0.9207], ["C", "2a", 0.0652, 0.1174, 0.1829], ["C", "2a", 0.1314, 0.4472, 0.7209], ["C", "2a", 0.1708, 0.562, 0.9226], ["C", "2a", 0.223, 0.2026, 0.1827], ["C", "2a", 0.2251, 0.4633, 0.8208], ["C", "2a", 0.2461, 0.9686, 0.7028], ["C", "2a", 0.343, 0.054, 0.2309], ["C", "2a", 0.3903, 0.9981, 0.7533], ["C", "2a", 0.4056, 0.0345, 0.5565], ["C", "2a", 0.4382, 0.0545, 0.4323], ["C", "2a", 0.4933, 0.0419, 0.6616], ["N", "2a", 0.0099, 0.0252, 0.2827], ["N", "2a", 0.2566, 0.9916, 0.5831], ["N", "2a", 0.3254, 0.0308, 0.3587], ["H", "2a", 0.0251, 0.2098, 0.0008], ["H", "2a", 0.1396, 0.9379, 0.7469], ["H", "2a", 0.1695, 0.3711, 0.6398], ["H", "2a", 0.2259, 0.3434, 0.2374], ["H", "2a", 0.2415, 0.5795, 1.002], ["H", "2a", 0.2518, 0.2447, 0.0906], ["H", "2a", 0.3376, 0.3967, 0.8176], ["H", "2a", 0.3305, 0.9025, 0.1871], ["H", "2a", 0.3866, 0.5732, 0.3321], ["H", "2a", 0.4559, 0.1146, 0.2096], ["H", "2a", 0.4473, 0.5881, 0.5993], ["Br", "2a", 0.0997, 0.5606, 0.4327], ["Br", "2a", 0.4339, 0.9902, 0.9197]], "relaxed_in": "r²SCAN+rVV10", "starting_structure": "a measured one from the Crystallography Open Database"}, "values": {"filled_shells": {"Cu 3d": {"electrons_per_atom": 9.3, "centre_eV": -2.42, "lower_mark_eV": -4.2, "upper_mark_eV": -0.9}, "C 2p": {"electrons_per_atom": 2.7, "centre_eV": -5.58, "lower_mark_eV": -9.6, "upper_mark_eV": -1.6}, "N 2p": {"electrons_per_atom": 3.6, "centre_eV": -4.95, "lower_mark_eV": -9.5, "upper_mark_eV": -1.2}, "H 1s": {"electrons_per_atom": 0.7, "centre_eV": -6.45, "lower_mark_eV": -10.2, "upper_mark_eV": -3.6}, "Br 4p": {"electrons_per_atom": 5.3, "centre_eV": -2.39, "lower_mark_eV": -5.1, "upper_mark_eV": -0.7}}, "shares_within_0.3_eV_of_the_valence_band_top_percent": {"C 2p": 42, "N 2p": 22, "Br 4p": 16, "Cu 3d": 13, "H 1s": 2, "the rest": 4}, "shares_within_0.3_eV_of_the_conduction_band_bottom_percent": {"Cu 3d": 52, "N 2p": 20, "Br 4p": 12, "C 2p": 3, "H 1s": 3, "the rest": 11}, "shares_of_the_highest_filled_state_percent": {"C 2p": 65, "N 2p": 16, "Br 4p": 15, "Cu 3d": 2, "H 1s": 1, "the rest": 1}, "shares_of_the_lowest_empty_state_percent": {"Cu 3d": 52, "N 2p": 19, "Br 4p": 12, "H 1s": 3, "C 2p": 3, "the rest": 11}, "other_spins_edge_below_the_valence_band_top_eV": 0.02, "other_spins_edge_above_the_conduction_band_bottom_eV": 1.15, "top_and_bottom_have_opposite_spins": false}, "ground_state": {"method": "r²SCAN+rVV10", "program": "our DFT code", "energy_above_hull_meV_per_atom": 281, "magnetic_order": "ferromagnetic", "kind_of_order_is_decided_in_this_method": false}, "notes_on_the_results": {"notes": ["What a shell has below the lowest energy that is counted, as in the 2s bands of N, O and F, is left out, so its count can be short. That limit may run through a band here, so the marks and centres of H 1s may depend on it.", "The remaining notes are on the crystal's structure and ground state.", "The magnetic order is undecided, since the lowest states are too close to rank with confidence."]}, "run_times": {"this_property": ["Our DFT code, r²SCAN+rVV10 single point with density of states (58 atoms, 36 k-points, 315-point k-mesh for the density of states, spin-polarised): 7.1 min on 16 vCPUs (AMD EPYC)."]}}